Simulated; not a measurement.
{"formula": "Rb2MgUTe4", "space_group": "P2/m", "property": "plasma frequency and Fermi velocity", "method": {"name": "r²SCAN+rVV10", "program": "The DFT code and BoltzTraP2 26.3.1", "known_error": "In our tests on 28 metals, its plasma frequencies missed the measured ones by 13% in the median and were mostly too high, most of all in the magnets Fe and FeSn, at 1.7 and 2.6 times the measured."}, "notes": ["BoltzTraP2 interpolated the bands from 546 irreducible k-points. The sums over the Fermi surface are at 300 K, without spin–orbit coupling. The plasma frequency is Drude's, unscreened. All electrons are taken to have one mean free path λ, which isn't calculated. Correlations that make electrons heavier are left out.", "In reality an actinide's 5f bands are much changed by spin–orbit coupling and by correlation, which are left out, so these figures are only a rough guide wherever those bands reach the Fermi level.", "These are the figures of the magnetic order that is given, and can change much with that order.", "The remaining notes are on the crystal's structure and ground state.", "A partly filled 5f shell has several states in r²SCAN, and a calculation can end in one that is up to 0.1 eV per atom above the lowest, with another gap and another ranking of the magnetic orders. In our tests, r²SCAN's volumes for metals with moments on uranium ran from 4% too small to 7% too large.", "DFT can miss strong correlation in the 5f bands of uranium, so the real states at the Fermi level may be quite different.", "r²SCAN+rVV10 can give a metal moments that are too large, or that the real one lacks, and can choose the wrong order."], "caution": "Some of these results are doubtful; see the notes after them.", "values": {"plasma_frequency_eV": 1.13, "rms_fermi_velocity_1e5_m_per_s": 2.56, "resistivity_times_mean_free_path_1e-16_ohm_m2": 126, "lowest_plasma_frequency_eV": 0.14, "highest_plasma_frequency_eV": 1.88, "resistivity_times_mean_free_path_along_best_axis_1e-16_ohm_m2": 53.5, "resistivity_times_mean_free_path_along_worst_axis_1e-16_ohm_m2": null, "spin_polarisation_of_current_percent": 100}, "structure": {"cell": {"a": 7.643, "b": 4.489, "c": 8.821, "beta": 107.52}, "sites": [["Rb", "1a", 0, 0, 0], ["Rb", "1e", 0.5, 0.5, 0], ["Mg", "1f", 0, 0.5, 0.5], ["U", "1g", 0.5, 0, 0.5], ["Te", "2m", 0.2269, 0, 0.6915], ["Te", "2n", 0.2653, 0.5, 0.2977]], "relaxed_in": "r²SCAN+rVV10", "starting_structure": "a calculated one from the Alexandria database"}, "ground_state": {"method": "r²SCAN+rVV10", "program": "dft", "energy_above_hull_meV_per_atom": 27, "magnetic_order": "ferromagnetic", "kind_of_order_is_decided_in_this_method": false}, "notes_on_the_results": {"notes": ["The plasma frequency is 1.88 eV along b, 0.56 at 3° from a and 0.14 at 3° from the normal to the ab plane, with a root mean square of 1.13.", "The resistivity times λ is 53.5 × 10⁻¹⁶ Ω m² along b, 211 at 3° from a and 2200 at 3° from the normal to the ab plane, with a harmonic mean of 126. A product of over 999 isn't given as a value, since it is only rough, and the k-mesh's noise can make it far too low.", "The mean plasma frequency is 1.13 eV for the majority spin and 0.00 eV for the minority spin, which add in squares. In these sums the two spins have 0.27 and 0.00 states per eV and atom. With one relaxation time, the current's spin polarisation is 100%, in favour of the majority spin.", "A plasma frequency under 0.2 eV may be mostly the k-mesh's noise.", "Its free electrons move almost only along one direction. Such a metal often opens a gap by a Peierls distortion, which needs a larger cell or less symmetry than the relaxation allows.", "In this method it has few carriers, whose number rests on a slight overlap of the bands, so these figures are only rough.", "The remaining notes are on the crystal's structure and ground state.", "The ground state's moments on uranium are the spins alone, without the orbital moments that spin–orbit coupling brings. The real moments on uranium, and their order, may be quite different, and in many such metals they vanish.", "The magnetic order is undecided, since the lowest states are too close to rank with confidence."]}, "run_times": {"this_property": ["r²SCAN+rVV10 single point with band energies, 5 runs (8 atoms, 320 k-points, spin-polarised): from 19 s (bands at 80 k-points) to 77 s (bands at 203 k-points) on 16 vCPUs, summing to 3.5 min.", "BoltzTraP2, band interpolation and Boltzmann transport, 3 runs (8 atoms, 3 bands): from 3 s (80 irreducible k-points) to 3 s (546 irreducible k-points) on 4 vCPUs (Intel Xeon), summing to 9 s.", "Together these used 57 vCPU-minutes."]}}